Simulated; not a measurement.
{"series": "MoO2Cl2* + Si* → MoO2Cl* + SiCl*, on the clean faces of conductors", "what_changes": "the face", "about": "These values are gathered from the members' own records, and the series may have further members that aren't given here. A pair of members is compared in the methods that have both. The methods disagree on it if two put it in opposite orders, each by more than any stated margin, and it's otherwise too close to tell if one is within that margin. Signs are counted likewise. A percentage is null where the mean size is within the margin. Agreement between methods doesn't show that they're right.", "quantities": [{"quantity": "the reaction's energy, in eV", "methods_and_checks": ["Plane-wave PAW DFT. rev-vdW-DF2 made the structures and vibrations, from starts that learned potentials proposed, and r²SCAN+rVV10, optB88-vdW and RPBE are single points on those structures. optB88-vdW is close kin to rev-vdW-DF2, so their agreement shows little, and RPBE has no dispersion, so it binds large fragments too weakly. A star marks what is adsorbed. Each fragment is alone in its cell on a clean face, where a film that grows is crowded and rough. Energies are electronic, with no zero-point energy unless they say so. Against 9 binding energies of H, O and small molecules on Ru, Rh and Ir, derived from measurements, the mean absolute error was 0.33 eV (29% of the mean size) in rev-vdW-DF2, 0.49 (43%) in r²SCAN+rVV10, 0.33 (29%) in optB88-vdW and 0.29 (25%) in RPBE. In rev-vdW-DF2, all of them were too strong. RPBE's error is mostly that of NH₃ and two alkanes, which it binds too weakly or not at all. In rev-vdW-DF2, 7 differences between them of over 0.2 eV (0.61 on average) were 25% off, and 100% had the right sign. So rev-vdW-DF2 missed our pass mark (0.2 eV and 25%, with differences under 50% off and 85% right in sign). Trends between faces are barely tested. No measured case had a halogen, a precursor or a large ligand, or was on Mo or a compound. In all 26 whole reactions that were checked against tabulated enthalpies (of metal halides, carbonyls and RuO₄), all four methods put the way from the gaseous precursor to the film too far uphill, by a mean 1.6 to 1.9 eV a molecule (47% to 57% of the mean size). Their spread doesn't show this error, and how it's shared among the steps is unknown."], "members": [{"member": "Mo(110)", "rev-vdW-DF2": 0.48, "r²SCAN+rVV10": 0.49, "optB88-vdW": 0.44, "RPBE": 0.01}, {"member": "Mo(111)", "rev-vdW-DF2": 0.66, "r²SCAN+rVV10": 0.76, "optB88-vdW": 0.62, "RPBE": 0.33}, {"member": "Mo(321)", "rev-vdW-DF2": 0.73, "r²SCAN+rVV10": 0.86, "optB88-vdW": 0.72, "RPBE": 0.52}, {"member": "Mo₃Si(110)", "rev-vdW-DF2": 0.01, "r²SCAN+rVV10": -0.08, "optB88-vdW": -0.04, "RPBE": -0.71}, {"member": "Mo₅Si₃(110)", "rev-vdW-DF2": -0.64, "r²SCAN+rVV10": -0.62, "optB88-vdW": -0.73, "RPBE": -0.87}, {"member": "hexagonal MoSi₂(10-11)", "rev-vdW-DF2": -0.3, "r²SCAN+rVV10": -0.2, "optB88-vdW": -0.32, "RPBE": -0.45}, {"member": "tetragonal MoSi₂(110)", "rev-vdW-DF2": 0.48, "r²SCAN+rVV10": 0.49, "optB88-vdW": 0.53, "RPBE": 0.11}, {"member": "tetragonal MoSi₂(112)", "note": "MoO2Cl* moves distant atoms of the slab by up to 0.41 Å, so its energy may include a change of the face itself. SiCl* moves distant atoms of the slab by up to 0.44 Å, so its energy may include a change of the face itself.", "rev-vdW-DF2": -0.47, "r²SCAN+rVV10": -0.73, "optB88-vdW": -0.38, "RPBE": -0.73}], "agreement": {"margin": 0.05, "all methods but RPBE": {"on_each_member's_sign": {"agree": 7, "disagree": 0, "too_close_to_tell": 1}, "on_each_pair's_order": {"agree": 26, "disagree": 1, "too_close_to_tell": 1}}, "all methods": {"on_each_member's_sign": {"agree": 6, "disagree": 0, "too_close_to_tell": 2}, "on_each_pair's_order": {"agree": 24, "disagree": 2, "too_close_to_tell": 2}}, "r²SCAN+rVV10 against rev-vdW-DF2": {"on_each_member's_sign": {"agree": 7, "disagree": 0, "too_close_to_tell": 1}, "on_each_pair's_order": {"agree": 26, "disagree": 1, "too_close_to_tell": 1}, "mean_difference": 0.0025, "mean_absolute_difference_as_percent_of_the_mean_size": 19.1, "mean_absolute_difference_in_changes_between_members_as_percent_of_their_mean_size": 21.9}, "optB88-vdW against rev-vdW-DF2": {"on_each_member's_sign": {"agree": 7, "disagree": 0, "too_close_to_tell": 1}, "on_each_pair's_order": {"agree": 27, "disagree": 0, "too_close_to_tell": 1}, "mean_difference": -0.0138, "mean_absolute_difference_as_percent_of_the_mean_size": 10.3, "mean_absolute_difference_in_changes_between_members_as_percent_of_their_mean_size": 10.4}, "RPBE against rev-vdW-DF2": {"on_each_member's_sign": {"agree": 6, "disagree": 0, "too_close_to_tell": 2}, "on_each_pair's_order": {"agree": 25, "disagree": 1, "too_close_to_tell": 2}, "mean_difference": -0.342, "mean_absolute_difference_as_percent_of_the_mean_size": 72.7, "mean_absolute_difference_in_changes_between_members_as_percent_of_their_mean_size": 32.0}}}, {"quantity": "the barrier, as the rise from the reactants to the highest of them, the top and the products, in eV", "methods_and_checks": ["Plane-wave PAW DFT. rev-vdW-DF2 made the structures and vibrations, from starts that learned potentials proposed, and r²SCAN+rVV10, optB88-vdW and RPBE are single points on those structures. optB88-vdW is close kin to rev-vdW-DF2, so their agreement shows little, and RPBE has no dispersion, so it binds large fragments too weakly. A star marks what is adsorbed. Each fragment is alone in its cell on a clean face, where a film that grows is crowded and rough. Energies are electronic, with no zero-point energy unless they say so. Against 15 barriers of small molecules on Ru, Rh, Ir and NiAl, derived from measurements (three are those of functionals that match molecular beams, one of them RPBE), the mean absolute error was 0.41 eV (46% of the mean size) in rev-vdW-DF2, 0.50 (55%) in r²SCAN+rVV10, 0.35 (39%) in optB88-vdW and 0.16 (18%) in RPBE. On average rev-vdW-DF2 put the 7 from the gas 0.56 eV (77%) too low, the 5 splittings on the surface 0.29 eV (31%) too low and the 3 recombinations 0.28 eV (22%) too high. In rev-vdW-DF2, 29 differences between them of over 0.2 eV (0.87 on average) were 58% off, and 86% had the right sign. So rev-vdW-DF2 missed our pass mark (0.2 eV and 25%, with differences under 50% off and 85% right in sign). RPBE met it. Trends between faces are barely tested. No measured case had a halogen, a precursor or a large ligand, or was on Mo or a silicide. In all 26 whole reactions that were checked against tabulated enthalpies (of metal halides, carbonyls and RuO₄), all four methods put the way from the gaseous precursor to the film too far uphill, by a mean 1.6 to 1.9 eV a molecule (47% to 57% of the mean size). Their spread doesn't show this error, and how it's shared among the steps is unknown."], "members": [{"member": "Mo(110)", "note": "On the lowest proposed path DFT couldn't converge this step's saddle, so the barrier is only an estimate, which may be too high or too low.", "r²SCAN+rVV10": 1.58, "optB88-vdW": 1.42, "RPBE": 1.38}, {"member": "Mo(111)", "note": "The minimum just after the top lies 0.22 eV below the products apart, so the way back from there is that much higher.", "rev-vdW-DF2": 0.66, "r²SCAN+rVV10": 0.76, "optB88-vdW": 0.62, "RPBE": 0.33}, {"member": "Mo(321)", "rev-vdW-DF2": 1.14, "r²SCAN+rVV10": 1.17, "optB88-vdW": 1.15, "RPBE": 0.98}, {"member": "Mo₃Si(110)", "rev-vdW-DF2": 0.83, "r²SCAN+rVV10": 0.79, "optB88-vdW": 0.82, "RPBE": 0.68}, {"member": "Mo₅Si₃(110)", "note": "The minimum just before the top, with the reactants side by side, lies 0.11 eV below them apart, so the barrier from there is that much higher.", "rev-vdW-DF2": 0.53, "r²SCAN+rVV10": 0.66, "optB88-vdW": 0.4, "RPBE": 0.12}, {"member": "hexagonal MoSi₂(10-11)", "rev-vdW-DF2": 0.95, "r²SCAN+rVV10": 1.24, "optB88-vdW": 0.93, "RPBE": 1.05}, {"member": "tetragonal MoSi₂(110)", "rev-vdW-DF2": 0.91, "r²SCAN+rVV10": 1.09, "optB88-vdW": 0.93, "RPBE": 0.74}, {"member": "tetragonal MoSi₂(112)", "note": "MoO2Cl* moves distant atoms of the slab by up to 0.41 Å, so its energy may include a change of the face itself. SiCl* moves distant atoms of the slab by up to 0.44 Å, so its energy may include a change of the face itself. The top moves an atom of the slab by 0.85 Å, so it doesn't simply lie on the face as that was cut.", "rev-vdW-DF2": 0.66, "r²SCAN+rVV10": 0.57, "optB88-vdW": 0.65, "RPBE": 0.55}]}]}